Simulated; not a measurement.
{"series": "XPS lines: the dangling bonds of one stack, in a stack of amorphous Al₂O₃ on monolayer WSe₂", "what_changes": "its site. The atom with the hole differs too, as each member says", "about": "These values are gathered from the members' own records, and the series may have further members that aren't given here. A pair of members is compared in the methods that have both. The methods disagree on it if two put it in opposite orders, each by more than any stated margin, and it's otherwise too close to tell if one is within that margin. Signs are counted likewise. A percentage is null where the mean size is within the margin. Agreement between methods doesn't show that they're right.", "quantities": [{"quantity": "the change that the defect makes in an atom's Al 2p binding energy, in eV, with the defect in charge −1", "methods_and_checks": ["XPS binding energies by ΔSCF in VASP 6.6.1, with plane waves to 420 eV and PAW potentials, in the screened hybrid HSE06, the meta-GGA r²SCAN and the GGA PBEsol, each self-consistent. A binding energy is the total energy with one core electron taken from one atom, less the ground state's, with the atoms held. The valence electrons relax about the hole. The hole is spherical and has no spin, and the other core electrons are frozen, so there are no multiplets, spin–orbit splittings, satellites or widths. The structures were relaxed beforehand in our DFT code's HSE06 with D3(BJ). The runs have the one k-point (¼, ¼, ¼). The electron leaves the cell, and the hole's periodic images are removed by this study's own solution of Komsa and Pasquarello's model, with the layers' calculated optical permittivities. That leaves a lone hole at its nearest interface, with the thick layer on each side going on for ever, and with any layer of under 8.5 Å between them as it is. No layer has free carriers. That model has 0.9 Å of vacuum on each side of the monolayer, which best fitted the calculated potential about holes in such stacks. The defect has the lowest form that a search found near its site, from starts that were built by rule or proposed by learned potentials. It's named as it was built, and its bonds show what it became. Only a few of the added and near atoms have a hole. Most near ones were picked for a bond to an added atom or for the largest change of their potential in our DFT code, so they aren't typical. Each charge has the spin that a search for lower electronic states found in our DFT code, and keeps it with the hole. Of the charges that stayed at the defect, those given are up to three that HSE06 has lowest as the Fermi level crosses the gap of monolayer WSe₂, with the one at its top, and the neutral one of a bare O vacancy. None under −4 was tried, and those over +4 only for some impurities and added protons. The defect's own images are removed by that model too, with static permittivities, and its cell is lined up with the clean stack at the far atoms. Each binding energy is calculated as a difference from the same line in a gas, and put on an absolute scale by the measured Al 2p at 79.33 eV in Al(C₅H₇O₂)₃ (as given in Schaaf, Lawrence Berkeley Laboratory preprint LBL-4176, 1975, on an old scale that is probably about 0.2 eV low). A shift uses no measured value. The valence edge of monolayer WSe₂ is the lone sheet's, at the layer's middle in the clean stack, in each functional's own bands, and a crystal's includes spin–orbit coupling. Its distance from this cell's last filled level is our DFT code's, with r²SCAN's for PBEsol. A measurement from the Fermi level is higher by that level's height over the edge. Against measurements, this study's HSE06 values (r²SCAN's at metals) were off on average by 0.32 eV (28.4%) in 55 shifts of atoms at interfaces or defects (with the right sign in 50 of the 51 of 0.3 eV or more), 0.33 eV (12.1%) in 16 shifts between layers (with the right sign in 16 of the 16 of 0.3 eV or more) and 0.42 eV (42% of a typical shift of 1 eV) in 38 lines counted from another element's or from a metal's Fermi level. Our marks are 25% with nine right signs in ten for each of the first two groups, and 0.5 eV for the third. By those, the first misses. Without GeO₂'s values, whose miss led us to change Ge's PAW file, the first group was 0.29 eV (26.6%) off, and the first misses. 49 more measured values have no calculated one. A measured peak's assignment to a bonding is itself often inferred, and some were measured on another shell, as Ga's and Ge's 3d. As a test of the frozen core, HSE06's shifts between gas molecules were set against all-electron ΔSCF in PySCF: Al 2p was, on average over 2 shifts, 0.15 eV (12%) off. Each value is one atom's, in one small model, and atoms of one bonding differ by a few tenths of an eV in a glass. The core is frozen but for the hole."], "members": [{"member": "a dangling bond on O, backed by one Al (built at H219), 1.7 Å into the amorphous Al₂O₃ from interface 2: Al67, 2.0 Å from the defect's centre, with bonds to six O", "note": "With the defect in charge −1, the defect has rebonded, and left the site at which it was built; the whole sheet has slid along the film, as only so small a cell allows; the stack's own bond O162–H217 has broken; 5 bonds beyond the defect's own atoms have formed or broken, so the changes include a rearrangement of the stack.", "HSE06": -0.2, "r²SCAN": -0.19, "PBEsol": -0.23}, {"member": "a dangling bond on O, backed by one Al (built at H220), 1.4 Å into the amorphous Al₂O₃ from interface 2: Al60, 1.8 Å from the defect's centre, with bonds to five O", "note": "With the defect in charge −1, the whole sheet has slid along the film, as only so small a cell allows; the stack's own bond O162–H217 has broken.", "HSE06": 0.14, "r²SCAN": 0.14, "PBEsol": 0.08}, {"member": "a dangling bond on O, backed by two Al (built at H213), 1.3 Å into the amorphous Al₂O₃ from interface 1: Al85, 1.7 Å from the defect's centre, with bonds to four O", "HSE06": -1.22, "r²SCAN": -1.19, "PBEsol": -1.12}, {"member": "a dangling bond on O, backed by two Al (built at H214), 1.5 Å into the amorphous Al₂O₃ from interface 1: Al55, 1.7 Å from the defect's centre, with bonds to four O", "HSE06": -1.43, "r²SCAN": -1.41, "PBEsol": -1.33}], "agreement": {"margin": 0.1, "all methods": {"on_each_member's_sign": {"agree": 3, "disagree": 0, "too_close_to_tell": 1}, "on_each_pair's_order": {"agree": 6, "disagree": 0}}, "r²SCAN against HSE06": {"on_each_member's_sign": {"agree": 4, "disagree": 0}, "on_each_pair's_order": {"agree": 6, "disagree": 0}, "mean_difference": 0.015, "mean_absolute_difference_as_percent_of_the_mean_size": 2.0, "mean_absolute_difference_in_changes_between_members_as_percent_of_their_mean_size": 1.7}, "PBEsol against HSE06": {"on_each_member's_sign": {"agree": 3, "disagree": 0, "too_close_to_tell": 1}, "on_each_pair's_order": {"agree": 6, "disagree": 0}, "mean_difference": 0.0275, "mean_absolute_difference_as_percent_of_the_mean_size": 9.7, "mean_absolute_difference_in_changes_between_members_as_percent_of_their_mean_size": 10.6}}}, {"quantity": "the change that the defect makes in an atom's O 1s binding energy, in eV, with the defect in charge −1", "methods_and_checks": ["XPS binding energies by ΔSCF in VASP 6.6.1, with plane waves to 420 eV and PAW potentials, in the screened hybrid HSE06, the meta-GGA r²SCAN and the GGA PBEsol, each self-consistent. A binding energy is the total energy with one core electron taken from one atom, less the ground state's, with the atoms held. The valence electrons relax about the hole. The hole is spherical and has no spin, and the other core electrons are frozen, so there are no multiplets, spin–orbit splittings, satellites or widths. The structures were relaxed beforehand in our DFT code's HSE06 with D3(BJ). The runs have the one k-point (¼, ¼, ¼). The electron leaves the cell, and the hole's periodic images are removed by this study's own solution of Komsa and Pasquarello's model, with the layers' calculated optical permittivities. That leaves a lone hole at its nearest interface, with the thick layer on each side going on for ever, and with any layer of under 8.5 Å between them as it is. No layer has free carriers. That model has 0.9 Å of vacuum on each side of the monolayer, which best fitted the calculated potential about holes in such stacks. The defect has the lowest form that a search found near its site, from starts that were built by rule or proposed by learned potentials. It's named as it was built, and its bonds show what it became. Only a few of the added and near atoms have a hole. Most near ones were picked for a bond to an added atom or for the largest change of their potential in our DFT code, so they aren't typical. Each charge has the spin that a search for lower electronic states found in our DFT code, and keeps it with the hole. Of the charges that stayed at the defect, those given are up to three that HSE06 has lowest as the Fermi level crosses the gap of monolayer WSe₂, with the one at its top, and the neutral one of a bare O vacancy. None under −4 was tried, and those over +4 only for some impurities and added protons. The defect's own images are removed by that model too, with static permittivities, and its cell is lined up with the clean stack at the far atoms. Each binding energy is calculated as a difference from the same line in a gas, and put on an absolute scale by the measured O 1s at 539.9 eV in H₂O (as given in Huang, J. Chem. Theory Comput., 20, 7990, 2024). A shift uses no measured value. The valence edge of monolayer WSe₂ is the lone sheet's, at the layer's middle in the clean stack, in each functional's own bands, and a crystal's includes spin–orbit coupling. Its distance from this cell's last filled level is our DFT code's, with r²SCAN's for PBEsol. A measurement from the Fermi level is higher by that level's height over the edge. Against measurements, this study's HSE06 values (r²SCAN's at metals) were off on average by 0.32 eV (28.4%) in 55 shifts of atoms at interfaces or defects (with the right sign in 50 of the 51 of 0.3 eV or more), 0.33 eV (12.1%) in 16 shifts between layers (with the right sign in 16 of the 16 of 0.3 eV or more) and 0.42 eV (42% of a typical shift of 1 eV) in 38 lines counted from another element's or from a metal's Fermi level. Our marks are 25% with nine right signs in ten for each of the first two groups, and 0.5 eV for the third. By those, the first misses. Without GeO₂'s values, whose miss led us to change Ge's PAW file, the first group was 0.29 eV (26.6%) off, and the first misses. 49 more measured values have no calculated one. A measured peak's assignment to a bonding is itself often inferred, and some were measured on another shell, as Ga's and Ge's 3d. Of the shifts in the first two groups, O's 12 were 0.50 eV (32.1%) off. As a test of the frozen core, HSE06's shifts between gas molecules were set against all-electron ΔSCF in PySCF: O 1s was, on average over 15 shifts, 0.02 eV (1%) off. Each value is one atom's, in one small model, and atoms of one bonding differ by a few tenths of an eV in a glass. The core is frozen but for the hole."], "members": [{"member": "a dangling bond on O, backed by one Al (built at H219), 1.7 Å into the amorphous Al₂O₃ from interface 2: O161, 0.0 Å from the defect's centre, with bonds to two Al and one H", "note": "With the defect in charge −1, the defect has rebonded, and left the site at which it was built; the whole sheet has slid along the film, as only so small a cell allows; the stack's own bond O162–H217 has broken; 5 bonds beyond the defect's own atoms have formed or broken, so the changes include a rearrangement of the stack.", "HSE06": 0.37, "r²SCAN": 0.36, "PBEsol": 0.32}, {"member": "a dangling bond on O, backed by one Al (built at H219), 1.7 Å into the amorphous Al₂O₃ from interface 2: O162, 2.9 Å from the defect's centre, with bonds to one Al and one H", "note": "With the defect in charge −1, the defect has rebonded, and left the site at which it was built; the whole sheet has slid along the film, as only so small a cell allows; the stack's own bond O162–H217 has broken; 5 bonds beyond the defect's own atoms have formed or broken, so the changes include a rearrangement of the stack.", "HSE06": -3.64, "r²SCAN": -3.59, "PBEsol": -3.39}, {"member": "a dangling bond on O, backed by one Al (built at H220), 1.4 Å into the amorphous Al₂O₃ from interface 2: O134, 0.0 Å from the defect's centre, with bonds to two Al", "note": "With the defect in charge −1, the whole sheet has slid along the film, as only so small a cell allows; the stack's own bond O162–H217 has broken.", "HSE06": -2.02, "r²SCAN": -2.03, "PBEsol": -1.88}, {"member": "a dangling bond on O, backed by one Al (built at H220), 1.4 Å into the amorphous Al₂O₃ from interface 2: O161, 2.3 Å from the defect's centre, with bonds to two H and one Al", "note": "With the defect in charge −1, the whole sheet has slid along the film, as only so small a cell allows; the stack's own bond O162–H217 has broken.", "HSE06": 0.86, "r²SCAN": 0.85, "PBEsol": 0.77}, {"member": "a dangling bond on O, backed by two Al (built at H213), 1.3 Å into the amorphous Al₂O₃ from interface 1: O115, 0.0 Å from the defect's centre, with bonds to two Al", "HSE06": -3.73, "r²SCAN": -3.68, "PBEsol": -3.47}, {"member": "a dangling bond on O, backed by two Al (built at H214), 1.5 Å into the amorphous Al₂O₃ from interface 1: O154, 0.0 Å from the defect's centre, with bonds to two Al", "HSE06": -4.01, "r²SCAN": -3.96, "PBEsol": -3.73}], "agreement": {"margin": 0.1, "all methods": {"on_each_member's_sign": {"agree": 6, "disagree": 0}, "on_each_pair's_order": {"agree": 14, "disagree": 0, "too_close_to_tell": 1}}, "r²SCAN against HSE06": {"on_each_member's_sign": {"agree": 6, "disagree": 0}, "on_each_pair's_order": {"agree": 14, "disagree": 0, "too_close_to_tell": 1}, "mean_difference": 0.02, "mean_absolute_difference_as_percent_of_the_mean_size": 1.2, "mean_absolute_difference_in_changes_between_members_as_percent_of_their_mean_size": 1.4}, "PBEsol against HSE06": {"on_each_member's_sign": {"agree": 6, "disagree": 0}, "on_each_pair's_order": {"agree": 14, "disagree": 0, "too_close_to_tell": 1}, "mean_difference": 0.132, "mean_absolute_difference_as_percent_of_the_mean_size": 7.3, "mean_absolute_difference_in_changes_between_members_as_percent_of_their_mean_size": 7.6}}}]}